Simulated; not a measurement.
{"formula": "SrPdZrTe3", "space_group": "P2_1/m", "property": "band gap", "method": {"name": "HSE06, without phonons or spin–orbit coupling, but for the values that name the coupling", "program": "dft", "known_error": "In our tests HSE06 closed several narrow gaps, of up to 0.3 eV, and an optical one of 0.75 eV. A zero can also be false where the real crystal has a lower symmetry."}, "notes": ["The calculation keeps the crystal's symmetry, so it could miss a gap that needs orbitals or charges to order, or atoms to pair."], "caution": "The crystal's structure or ground state is in some doubt; see the notes after the results.", "structure": {"cell": {"a": 8.083, "b": 4.152, "c": 10.407, "beta": 107.8}, "sites": [["Sr", "2e", 0.246, 0.25, 0.2024], ["Pd", "2e", 0.4144, 0.25, 0.8915], ["Zr", "2e", 0.7915, 0.25, 0.3161], ["Te", "2e", 0.4355, 0.25, 0.641], ["Te", "2e", 0.7751, 0.25, 0.045], ["Te", "2e", 0.9302, 0.25, 0.6253]], "relaxed_in": "r²SCAN+rVV10", "starting_structure": "a calculated one from the Alexandria database"}, "values": {"band_gap_eV": 0.0, "band_gap_with_spin_orbit_eV": 0.0}, "ground_state": {"method": "r²SCAN+rVV10", "program": "dft", "energy_above_hull_meV_per_atom": 25, "band_gap_eV": 0.0, "band_gap_with_spin_orbit_eV": 0.0, "magnetic_order": "none"}, "notes_on_the_results": {"notes": ["The valence and conduction bands overlap, by at least 0.13 eV.", "When HSE06 is made self-consistent with spin–orbit coupling, any gap is still under 0.05 eV.", "The remaining notes are on the crystal's structure and ground state.", "The ground state's bands, in r²SCAN+rVV10, touch or overlap only slightly, and that functional can close a real gap."]}, "run_times": {"this_property": ["HSE06 single point with band energies (12 atoms, 48 k-points, bands at 6 k-points): 35 s on 16 vCPUs (AMD EPYC).", "HSE06 single point (12 atoms, 48 k-points): 25 s on 16 vCPUs (AMD EPYC).", "HSE06+SOC single point with band energies (12 atoms, 48 k-points, bands at 3 k-points): 8.4 min on 16 vCPUs (AMD EPYC).", "Together these used 2.5 vCPU-hours."]}}